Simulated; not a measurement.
{"formula": "Na4GaBr5", "space_group": "C2/m", "property": "refractive index and optical absorption", "method": {"name": "r²SCAN+rVV10 by independent particles, moved to HSE06's gap, without excitons, local fields, phonons or spin–orbit coupling", "program": "dft", "known_error": "In our tests on 54 crystals with direct gaps over 1.2 eV, it missed the refractive index measured below the gap by 3% on average, while Abbe numbers were about a quarter too high, and absorption near the edge was often only half the measured."}, "notes": ["The onsets rest on HSE06's gap, which is too narrow in such halides, and leave out excitons, which lower a real edge and so take back part of that error. In our tests on five, that gap lay from 1.5 eV under the measured edge of absorption to 0.3 above it.", "Coordinates of k are in the reciprocal axes of the conventional cell.", "The remaining notes are on the crystal's structure and ground state.", "The gap of a halide in r²SCAN+rVV10 is typically 25 to 35% too narrow, by our tests."], "values": {"refractive_index_at_long_wavelengths": 1.85, "electronic_permittivity": 3.41, "refractive_index_at_589_nm": 1.9, "refractive_index_at_589_nm_by_polarisation": {"along b": 1.89, "nearly perpendicular to the bc plane": 1.9, "at 9° from c": 1.91}, "birefringence_at_long_wavelengths": 0.015, "birefringence_at_589_nm": 0.017, "abbe_number": 21, "onset_of_direct_absorption_at_1_per_μm_eV": 4.46, "onset_above_band_gap_eV": 0.21, "onset_of_direct_absorption_at_10_per_μm_eV": 4.54, "direct_absorption_at_589_nm_per_μm": 0, "efficiency_of_an_ideal_solar_cell_0.5_μm_thick_by_direct_absorption_percent": 0.0}, "structure": {"cell": {"a": 14.045, "b": 4.202, "c": 10.39, "beta": 119.69}, "sites": [["Na", "4i", 0.2033, 0, 0.7958], ["Na", "4i", 0.4039, 0, 0.6022], ["Ga", "2a", 0, 0, 0], ["Br", "2c", 0, 0, 0.5], ["Br", "4i", 0.2032, 0, 0.3095], ["Br", "4i", 0.3929, 0, 0.1064]], "relaxed_in": "r²SCAN+rVV10", "starting_structure": "a calculated one from the Alexandria database"}, "ground_state": {"method": "r²SCAN+rVV10", "program": "dft", "energy_above_hull_meV_per_atom": 50, "magnetic_order": "none"}, "notes_on_the_results": {"notes": ["Every transition is moved up by 0.48 eV, which makes the least direct gap 4.46 eV, as in HSE06. The band gap in HSE06 is 4.25 eV, and without phonons nothing is absorbed between the two.", "The transition across r²SCAN+rVV10's least direct gap, at the zone-boundary point k = (1, 0, −0.5), is allowed: its Kane energy 2|p|²/m is 1.53 eV, as a mean over polarisations.", "The polarisations' onsets lie close together: their spread, from where one reaches 1 per μm to where all do, is 0.07 eV.", "Up to 11 eV, the mean ε₂, smoothed by 0.1 eV, has peaks of 2.8 at 4.8 eV, 4.4 at 6.2 eV and 4.9 at 9.2 eV."]}, "run_times": {"this_property": ["HSE06 single point with band energies (10 atoms, 24 k-points, bands at 3 k-points): 17 s on 16 vCPUs (Intel Xeon).", "r²SCAN+rVV10 single point with independent-particle optics (10 atoms, 81 k-points, 91 bands, k·p interpolation between the k-points): 66 s on 4 vCPUs (Intel Xeon).", "r²SCAN+rVV10 single point with independent-particle optics (10 atoms, 81 k-points, 1 k-point for the optics, 25 empty bands): 38 s on 4 vCPUs (Intel Xeon).", "Together these used 11 vCPU-minutes."]}}